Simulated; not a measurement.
{"formula": "AgCl", "space_group": "Fm-3m", "property": "effective masses", "method": {"name": "r²SCAN without spin–orbit coupling or phonons, as the bare bands' conductivity masses, averaged over each edge's carriers at 300 K", "program": "Our DFT code and BoltzTraP2 26.3.1", "known_error": "In our tests against HSE06 with spin–orbit coupling, r²SCAN's mean masses were 8% off for the electrons of 12 semiconductors and 13% off for the holes of nine, which were mostly too light."}, "notes": ["The distance to the next band is the least at one k-point, among the states within 0.1 eV of the edge.", "Spin–orbit coupling splits a degenerate valence top, and in our tests on nine cubic crystals made the holes' density-of-states mass 1.8 times lighter.", "The remaining notes are on the crystal's structure and ground state.", "r²SCAN puts Cu's and Ag's filled d levels too high, so such a compound's gap is typically 1 to 2 eV too narrow, and can close."], "caution": "The crystal's structure or ground state is in some doubt; see the notes after the results.", "structure": {"cell": {"a": 5.545}, "sites": [["Ag", "4a", 0, 0, 0], ["Cl", "4b", 0.5, 0.5, 0.5]], "relaxed_in": "r²SCAN", "starting_structure": "a calculated one from the Materials Project"}, "values": {"electron_mass_mₑ": 0.29, "electron_density_of_states_mass_mₑ": 0.29, "effective_density_of_conduction_states_at_300_K_per_cm3": 3.9e+18, "conduction_bottom_at": "Γ", "distance_to_the_next_conduction_band_eV": "over 5", "hole_mass_mₑ": 0.85, "hole_density_of_states_mass_mₑ": 6.6, "effective_density_of_valence_states_at_300_K_per_cm3": 4.3e+20, "valence_top_at": "L", "distance_to_the_next_valence_band_eV": 0.0}, "measured": ["The measured electron mass is 0.302 mₑ (quoted by Rui et al., Nanomaterials, 2018).", "A mass that is measured cold, with few carriers, is for the band's edge, and in a polar crystal is raised by phonons, unless it has been corrected for that. A light band usually flattens away from its edge, so a mean over warm carriers is somewhat heavier.", "Measured: electron mass 0.302 m_e.", "Measured: electron mass 0.43 m_e (polaron mass, cyclotron resonance)."], "ground_state": {"method": "r²SCAN", "program": "our DFT code", "energy_above_hull_meV_per_atom": 0, "magnetic_order": "none"}, "notes_on_the_results": {"notes": ["Electrons, whose edge lies at Γ: 0.29 mₑ in all directions. Their density-of-states mass, with all bands and valleys, is 0.29 mₑ. At the edge's own wavevector, the next band lies 9.72 eV higher. Among the states within 0.1 eV of the edge, that vertical distance falls to about 9.38 eV.", "Two bands meet at the valence top, to within 5 meV.", "The remaining notes are on the crystal's structure and ground state.", "The crystal's relaxation began in space group P2_1/m with 4 atoms in the primitive cell, and ended within 0.03 Å of the higher symmetry of space group Fm-3m.", "Only estimates put some other structures of this formula higher, so one may still be lower. They rest partly on a stored DFT result in VASP's r²SCAN+rVV10, shifted by a fit to the scale of our DFT code's r²SCAN, and partly on structures that a learned potential relaxed, and DFT didn't."]}, "run_times": {"this_property": ["Our DFT code, r²SCAN single point with band energies, 6 runs (2 atoms, 6×6×6 k-mesh): from 4 s (bands at 56 k-points) to 5 s (bands at 320 k-points) on 4 vCPUs (AMD EPYC), summing to 27 s.", "BoltzTraP2, band interpolation and Boltzmann transport (2 atoms, 3 bands, 589 irreducible k-points): 69 s on 4 vCPUs (AMD EPYC).", "Together these used 6.4 vCPU-minutes."]}}